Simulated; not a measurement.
{"formula": "Ba3GeO", "space_group": "Pnma", "property": "barrier to an ion's migration", "of": {"ion": "Ba", "charge": 2, "mechanism": "interstitial", "path": "the easiest"}, "method": {"name": "r²SCAN+rVV10 in a supercell, on paths from nudged elastic bands in the learned potential PET-MAD", "program": "The DFT code, with UPET 0.3.1 and ASE 3.30 for the paths", "known_error": "For insulators' own interstitials we have compared only four barriers with measurements, and plain r²SCAN was 0.2 to 0.4 eV too low for F in three fluorites, and 0.06 for Ag in AgBr."}, "notes": ["The barrier is the least energy, above the lowest form of one isolated interstitial, at which the hops that were found join into an endless path. The energy to make the interstitial, its binding to other defects, and zero-point motion are left out.", "The supercell has 80 atoms and repeats every 15.0 Å, with the crystal's lattice held. The interstitial is made by adding Ba²⁺, against a uniform background charge, so no polaron goes with it.", "The potential's own figures, the hops' lengths and the size corrections come from structures that the learned potential PET-MAD relaxed and DFT didn't. The potential was trained on r²SCAN, and has no notion of charge.", "Each energy has its own size correction, for the strain between the defect and its periodic copies, which the potential finds in a cell of 320 atoms.", "An element's sites are numbered in the order in which the structure lists them.", "The search follows a limited number of forms and hops, and can miss a lower path.", "Fixed settings of the search for hops, unless a run says otherwise: BFGS relaxes the defect's forms to 0.015 eV/Å or for 150 steps, whichever comes first. Each hop is first relaxed halfway along, in up to 5 of the roomiest ways past the atoms in between. Only hops that may bear on a barrier, and a few more, get a band, by one of those ways. Another way gets one only if its middle lies below that band's top, so a lower way can be missed. A band starts with 5 to 9 images between its ends, and has springs of 1 eV/Å² and the improved tangent. FIRE moves it to 0.3 eV/Å or for 25 steps, and then, with its top image climbing and looser limits for the others, to 0.04 eV/Å or for 80 steps. A band that passes a resting place is split there. A top image that hasn't settled is then moved on its own, by BFGS. A hop is given up if its ends relax to other places, if over 0.12 eV/Å is left on its top image, or if an atom jumps over 2.2 Å between images. In a larger cell BFGS relaxes each form and saddle to 0.01 eV/Å or for 110 steps, with a saddle kept from moving along its band. Any band still running 120 minutes into the search is stopped, and so is any relaxation at 180 minutes.", "Fixed settings of DFT's correction of a hop: it takes up to 10 quasi-Newton steps, which start from the potential's force constants and move no atom over 0.2 Å. They end once the next is predicted to change the energy by under 0.02 eV, or 0.06 after the last that is allowed, and that change is added. A saddle whose first forces reach 0.15 eV/Å (rms) is also tested by a step off it, if any step is left."], "caution": "Some of these results are doubtful; see the notes after them.", "values": {"barrier_eV": 0.03, "path_crosses_the_crystal": "along c", "hops_calculated_in_DFT": [{"between": "form D and form D", "atoms_move_by_Å": [2.63, 1.87], "saddle_above_the_lowest_form_eV": 0.03}, {"between": "form D and form A", "atoms_move_by_Å": [3.55, 1.17], "saddle_above_the_lowest_form_eV": 0.09}, {"between": "form D and form A", "atoms_move_by_Å": [2.58, 1.87, 1.17], "saddle_above_the_lowest_form_eV": 0.09}], "energy_above_the_lowest_form_eV": {"form D": 0.0, "form A": 0.01, "form B": 0.02, "form C": 0.09}, "neighbours_of_the_ion_that_moves_farthest": {"at_the_limiting_saddle": "1 O at 2.64 Å and 1 Ge at 3.00 Å", "nearest_other_atom_there": "Ba at 3.11 Å", "nearest_O_there_had_they_not_moved": "2.47 Å"}, "size_correction_in_the_barrier_eV": -0.02, "by_the_learned_potential_alone": {"barrier_eV": 0.14, "energies_along_the_limiting_hop_without_size_correction_eV": [0.05, 0.09, 0.15, 0.15, 0.15, 0.15, 0.14, 0.1, 0.05], "limiting_hop_bows_by_Å": 1.1}}, "structure": {"cell": {"a": 7.58, "b": 10.705, "c": 7.511}, "sites": [["Ba", "4c", 0.0148, 0.25, 0.073], ["Ba", "8d", 0.217, 0.0379, 0.7162], ["Ge", "4c", 0.4706, 0.25, 0.9902], ["O", "4a", 0, 0, 0]], "relaxed_in": "r²SCAN+rVV10", "starting_structure": "a calculated one from the Materials Project"}, "ground_state": {"method": "r²SCAN+rVV10", "program": "dft", "energy_above_hull_meV_per_atom": 0, "magnetic_order": "none"}, "notes_on_the_results": {"notes": ["As the potential relaxes it, without DFT, the interstitial can rest in several forms. Form A is a pair of Ba atoms 3.06 Å apart, in place of one on a site of Ba1. Form B, which is as low, is at (0.23, 0.14, 0.27), with 2 O at 2.75 Å and 2 Ge at 3.12 to 3.15 Å. Form C, which is 0.03 eV higher, is a pair of Ba atoms 3.02 Å apart, in place of one on a site of Ba1. Form D, which is 0.04 eV higher, is at (0.11, 0.00, 0.39), with 2 O at 2.66 to 2.76 Å and 2 Ge at 3.15 Å.", "The potential's figures are counted from its own lowest form, which it puts 0.05 eV below the one that is lowest in r²SCAN+rVV10.", "On the potential's interstitial and saddle, r²SCAN+rVV10 found forces of 0.06 eV/Å (rms). Relaxing them in r²SCAN+rVV10 moved atoms by up to 0.10 Å. That took 1 step for the interstitial and 1 step for the saddle.", "Of 29 candidate hops, the potential has a finished band for 11. With no correction for the cell's size, it has the limiting hop's top at 0.15 eV. The lowest hops that this calculation left to the potential are one from form A to form B, in which 3 atoms move, but not in step, by 2.58, 2.01 and 1.17 Å, with its top at 0.16 eV; one from form D to form B, in which 2 atoms move together, by 2.63 and 2.01 Å, at 0.16 eV; one from form A to form B, in which 2 atoms move together, by 1.89 and 1.56 Å, at 0.19 eV. Those with no finished band include one from form D to form B, of 1.95 Å, whose roughly relaxed middle lies at 0.13 eV.", "By the potential alone, on structures that it relaxed and with its size corrections, joining hops into one network in the bc plane takes 0.01 eV more than its own easiest path.", "Joining hops into one network in all three directions takes 0.10 eV, by a calculation that rests partly on structures which only the potential relaxed.", "In the supercell the potential has 0.15 eV for the saddle that limits its own easiest path, and on the same structures, with no atom moved, a second potential, PET-OMat, has 0.02 eV.", "The remaining notes are on the crystal's structure and ground state.", "In r²SCAN+rVV10, a gap as narrow as this crystal's is often half the real one, or less."]}, "run_times": {"this_property": ["The learned potential PET-MAD, relaxations and nudged elastic bands for an interstitial's hops, then single points of the smaller cell in PET-OMat (81 atoms, at least 11 paths, minima and saddles relaxed again with 321 atoms): 17 min on 16 vCPUs (AMD EPYC).", "The learned potential PET-MAD, finite-difference Hessian to precondition DFT's steps, 7 runs (81 atoms): 50 s to 1.9 min each on 4 vCPUs, summing to 7.4 min.", "r²SCAN+rVV10 single point, 2 runs (81 atoms, 4 k-points, charged cell): 2.4 to 3.9 min each on 4 vCPUs (Intel Xeon).", "r²SCAN+rVV10 single point, 12 runs (81 atoms, 4 k-points, charged cell): 26 to 37 s each on 16 vCPUs (AMD EPYC), summing to 6.2 min.", "Together these used 7.1 vCPU-hours."]}}